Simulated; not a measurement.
{"series": "The C–Y system: Hall coefficients", "what_changes": "the structure, and the share of Y where the formulas differ", "about": "These values are gathered from the members' own records, and the series may have further members that aren't given here. A pair of members is compared in the methods that have both. The methods disagree on it if two put it in opposite orders, each by more than any stated margin, and it's otherwise too close to tell if one is within that margin. Signs are counted likewise. A percentage is null where the mean size is within the margin. Agreement between methods doesn't show that they're right.", "quantities": [{"quantity": "the mean weak-field Hall coefficient at 295 K, for equal mean free paths, in 1e-10 m³/C", "methods_and_checks": ["Plane-wave PAW DFT, on perfect crystals at zero pressure, some of which may really be disordered, or stable only at another pressure or temperature. The main method is r²SCAN. Every method takes the main one's 0 K lattice. The transport is semiclassical, and the scattering isn't calculated: all states are assumed to have equal paths. The mean is a third of the Hall tensor's trace, and is negative for electrons. Our Hall coefficients missed their lab check, which was fixed beforehand for equal paths. In 15 nonmagnetic compounds at room temperature, two of them silicides and none an aluminide, the main method's differed from the measured ones by a median 59%, with one sign wrong, and 5 of 14 elements' signs were wrong too. For equal times the compounds' differed by 57%, with no sign wrong. With the phonons' own scattering they differed by 39%, with no sign wrong, in the 14 that gave a value. Most of the measurements are of films or were read off figures, and three doubtful ones were left out. Other studies of three of our worst misses, which we looked for only afterwards, differ from those used by up to tenfold and lie nearer to ours, so these figures may overstate our errors up to twofold."], "members": [{"member": "YC2 (I4/mmm)", "r²SCAN": -2.26, "PBEsol": -2.25, "LAK": -2.26, "HSE06": -2.26, "r²SCAN with spin–orbit coupling": -2.25}, {"member": "Y2C3 (I-43d)", "note": "In r²SCAN its bands' parts of the mean Hall coefficient for equal paths nearly cancel, so unequal scattering could change even its sign.", "r²SCAN": 12.1, "PBEsol": 11.8, "LAK": 15.2, "HSE06": 24.4, "r²SCAN with spin–orbit coupling": 12.4}, {"member": "Y4C5 (Pbam)", "note": "In HSE06 the program warned of a possible lower state, with a gap or unpaired spins, though true metals can get that warning too. None was searched for.", "r²SCAN": 1.51, "PBEsol": 1.52, "LAK": 1.36, "HSE06": 1.7, "r²SCAN with spin–orbit coupling": 1.55}], "agreement": {"margin": 0.05, "all methods": {"on_each_member's_sign": {"agree": 3, "disagree": 0}, "on_each_pair's_order": {"agree": 3, "disagree": 0}}, "PBEsol against r²SCAN": {"on_each_member's_sign": {"agree": 3, "disagree": 0}, "on_each_pair's_order": {"agree": 3, "disagree": 0}, "mean_difference": -0.0933, "mean_absolute_difference_as_percent_of_the_mean_size": 2.0, "mean_absolute_difference_in_changes_between_members_as_percent_of_their_mean_size": 2.2}, "LAK against r²SCAN": {"on_each_member's_sign": {"agree": 3, "disagree": 0}, "on_each_pair's_order": {"agree": 3, "disagree": 0}, "mean_difference": 0.983, "mean_absolute_difference_as_percent_of_the_mean_size": 20.5, "mean_absolute_difference_in_changes_between_members_as_percent_of_their_mean_size": 22.6}, "HSE06 against r²SCAN": {"on_each_member's_sign": {"agree": 3, "disagree": 0}, "on_each_pair's_order": {"agree": 3, "disagree": 0}, "mean_difference": 4.16, "mean_absolute_difference_as_percent_of_the_mean_size": 78.7, "mean_absolute_difference_in_changes_between_members_as_percent_of_their_mean_size": 85.7}, "r²SCAN with spin–orbit coupling against r²SCAN": {"on_each_member's_sign": {"agree": 3, "disagree": 0}, "on_each_pair's_order": {"agree": 3, "disagree": 0}, "mean_difference": 0.117, "mean_absolute_difference_as_percent_of_the_mean_size": 2.2, "mean_absolute_difference_in_changes_between_members_as_percent_of_their_mean_size": 2.0}}}, {"quantity": "the mean weak-field Hall coefficient at 295 K, for equal relaxation times, in 1e-10 m³/C", "methods_and_checks": ["Plane-wave PAW DFT, on perfect crystals at zero pressure, some of which may really be disordered, or stable only at another pressure or temperature. The main method is r²SCAN. Every method takes the main one's 0 K lattice. The transport is semiclassical, and the scattering isn't calculated: all states are assumed to have equal times. The mean is a third of the Hall tensor's trace, and is negative for electrons. Our Hall coefficients missed their lab check, which was fixed beforehand for equal paths. In 15 nonmagnetic compounds at room temperature, two of them silicides and none an aluminide, the main method's differed from the measured ones by a median 59%, with one sign wrong, and 5 of 14 elements' signs were wrong too. For equal times the compounds' differed by 57%, with no sign wrong. With the phonons' own scattering they differed by 39%, with no sign wrong, in the 14 that gave a value. Most of the measurements are of films or were read off figures, and three doubtful ones were left out. Other studies of three of our worst misses, which we looked for only afterwards, differ from those used by up to tenfold and lie nearer to ours, so these figures may overstate our errors up to twofold."], "members": [{"member": "YC2 (I4/mmm)", "r²SCAN": -2.14, "PBEsol": -2.15, "LAK": -2.13, "HSE06": -2.16, "r²SCAN with spin–orbit coupling": -2.13}, {"member": "Y2C3 (I-43d)", "note": "In r²SCAN its bands' parts of the mean Hall coefficient for equal paths nearly cancel, so unequal scattering could change even its sign.", "r²SCAN": 18.2, "PBEsol": 20.6, "LAK": 23.1, "HSE06": 50.0, "r²SCAN with spin–orbit coupling": 19.1}, {"member": "Y4C5 (Pbam)", "note": "In HSE06 the program warned of a possible lower state, with a gap or unpaired spins, though true metals can get that warning too. None was searched for.", "r²SCAN": 1.23, "PBEsol": 1.28, "LAK": 1.14, "HSE06": 1.29, "r²SCAN with spin–orbit coupling": 1.29}], "agreement": {"margin": 0.05, "all methods": {"on_each_member's_sign": {"agree": 3, "disagree": 0}, "on_each_pair's_order": {"agree": 3, "disagree": 0}}, "PBEsol against r²SCAN": {"on_each_member's_sign": {"agree": 3, "disagree": 0}, "on_each_pair's_order": {"agree": 3, "disagree": 0}, "mean_difference": 0.813, "mean_absolute_difference_as_percent_of_the_mean_size": 11.4, "mean_absolute_difference_in_changes_between_members_as_percent_of_their_mean_size": 11.8}, "LAK against r²SCAN": {"on_each_member's_sign": {"agree": 3, "disagree": 0}, "on_each_pair's_order": {"agree": 3, "disagree": 0}, "mean_difference": 1.61, "mean_absolute_difference_as_percent_of_the_mean_size": 23.2, "mean_absolute_difference_in_changes_between_members_as_percent_of_their_mean_size": 24.5}, "HSE06 against r²SCAN": {"on_each_member's_sign": {"agree": 3, "disagree": 0}, "on_each_pair's_order": {"agree": 3, "disagree": 0}, "mean_difference": 10.6, "mean_absolute_difference_as_percent_of_the_mean_size": 147.8, "mean_absolute_difference_in_changes_between_members_as_percent_of_their_mean_size": 156.4}, "r²SCAN with spin–orbit coupling against r²SCAN": {"on_each_member's_sign": {"agree": 3, "disagree": 0}, "on_each_pair's_order": {"agree": 3, "disagree": 0}, "mean_difference": 0.323, "mean_absolute_difference_as_percent_of_the_mean_size": 4.5, "mean_absolute_difference_in_changes_between_members_as_percent_of_their_mean_size": 4.4}}}, {"quantity": "the transverse magnetoresistance at 295 K, in 10 T and for a path of 10 nm, in %", "methods_and_checks": ["Plane-wave PAW DFT, on perfect crystals at zero pressure, some of which may really be disordered, or stable only at another pressure or temperature. The main method is r²SCAN. Every method takes the main one's 0 K lattice. The transport is semiclassical, and the scattering isn't calculated: all states are assumed to have equal paths. It's a mean over three axes at right angles, and has no lab check."], "members": [{"member": "YC2 (I4/mmm)", "r²SCAN": 0.89, "PBEsol": 0.9, "LAK": 0.87, "HSE06": 0.9, "r²SCAN with spin–orbit coupling": 0.88}, {"member": "Y2C3 (I-43d)", "r²SCAN": 3.4, "PBEsol": 3.5, "LAK": 3.4, "HSE06": 3.5, "r²SCAN with spin–orbit coupling": 3.3}, {"member": "Y4C5 (Pbam)", "note": "In HSE06 the program warned of a possible lower state, with a gap or unpaired spins, though true metals can get that warning too. None was searched for.", "r²SCAN": 1.1, "PBEsol": 0.99, "LAK": 1.1, "HSE06": 1.1, "r²SCAN with spin–orbit coupling": 2.1}], "agreement": {"margin": 0.01, "all methods": {"on_each_member's_sign": {"agree": 3, "disagree": 0}, "on_each_pair's_order": {"agree": 3, "disagree": 0}}, "PBEsol against r²SCAN": {"on_each_member's_sign": {"agree": 3, "disagree": 0}, "on_each_pair's_order": {"agree": 3, "disagree": 0}, "mean_difference": 0.0, "mean_absolute_difference_as_percent_of_the_mean_size": 4.1, "mean_absolute_difference_in_changes_between_members_as_percent_of_their_mean_size": 8.4}, "LAK against r²SCAN": {"on_each_member's_sign": {"agree": 3, "disagree": 0}, "on_each_pair's_order": {"agree": 3, "disagree": 0}, "mean_difference": -0.00667, "mean_absolute_difference_as_percent_of_the_mean_size": 0.4, "mean_absolute_difference_in_changes_between_members_as_percent_of_their_mean_size": 0.8}, "HSE06 against r²SCAN": {"on_each_member's_sign": {"agree": 3, "disagree": 0}, "on_each_pair's_order": {"agree": 3, "disagree": 0}, "mean_difference": 0.0367, "mean_absolute_difference_as_percent_of_the_mean_size": 2.0, "mean_absolute_difference_in_changes_between_members_as_percent_of_their_mean_size": 4.0}, "r²SCAN with spin–orbit coupling against r²SCAN": {"on_each_member's_sign": {"agree": 3, "disagree": 0}, "on_each_pair's_order": {"agree": 3, "disagree": 0}, "mean_difference": 0.297, "mean_absolute_difference_as_percent_of_the_mean_size": 20.6, "mean_absolute_difference_in_changes_between_members_as_percent_of_their_mean_size": 43.8}}}]}